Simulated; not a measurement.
{"formula": "InNb4S8", "space_group": "P6_3/mmc", "property": "electric field gradients and quadrupole couplings", "method": {"name": "r²SCAN", "program": "dft", "known_error": "In our tests on 74 crystals, 83 quadrupole couplings of various elements lay typically 10% from the measured ones, and within 25% four times in five, though small ones can be far off."}, "notes": ["The gradients are for atoms at rest. Vzz is the tensor's principal value of largest size. A coupling is the size of eQVzz/h, for the isotope's tabulated quadrupole moment Q (Stone, IAEA, INDC(NDS)-0833, 2021). A site's number counts its element's sites in the structure's order.", "Spin–orbit coupling is left out, which can move the gradients at and beside In. In our tests it moved some heavy elements' by next to nothing, and Bi's in Bi₂Se₃ by over half."], "caution": "The crystal's structure or ground state is in some doubt; see the notes after the results.", "values": {"sites": {"In": {"Vzz_1e21_V_per_m2": -5.25, "asymmetry": 0.0, "Vzz_axis": "along c", "isotope": "115In", "quadrupole_coupling_size_MHz": 98.1, "highest_NQR_line_MHz": 16.3}, "Nb1": {"Vzz_1e21_V_per_m2": -2.42, "asymmetry": 0.0, "isotope": "93Nb", "quadrupole_coupling_size_MHz": 18.7, "highest_NQR_line_MHz": 3.12}, "Nb2": {"Vzz_1e21_V_per_m2": -3.0, "asymmetry": 0.39, "isotope": "93Nb", "quadrupole_coupling_size_MHz": 23.2, "highest_NQR_line_MHz": 3.82}, "S1": {"Vzz_1e21_V_per_m2": -2.46, "asymmetry": 0.0, "isotope": "33S", "quadrupole_coupling_size_MHz": 4.12, "highest_NQR_line_MHz": 2.06}, "S2": {"Vzz_1e21_V_per_m2": 4.3, "asymmetry": 0.48, "isotope": "33S", "quadrupole_coupling_size_MHz": 7.21, "highest_NQR_line_MHz": 3.74}}}, "structure": {"cell": {"a": 6.742, "c": 13.124}, "sites": [["In", "2a", 0, 0, 0], ["Nb", "2b", 0, 0, 0.25], ["Nb", "6h", 0.4934, 0.9868, 0.25], ["S", "4f", "1/3", "2/3", 0.129], ["S", "12k", 0.1692, 0.3384, 0.6325]], "relaxed_in": "r²SCAN", "starting_structure": "a guess, made by putting other elements into another crystal's structure, and relaxing or resizing it with learned potentials"}, "ground_state": {"method": "r²SCAN", "program": "dft", "energy_above_hull_meV_per_atom": 0, "magnetic_order": "none"}, "notes_on_the_results": {"notes": ["By Löwdin's projections, In's p orbital along the axis of Vzz holds 0.56 electrons, and the two across it 0.50 each on average. These counts move charge from anions to cations, so they compare only between sites with like neighbours, and to about 0.03 electron. In our tests an imbalance of under 0.2 electron followed the gradient poorly.", "At Nb1, Nb2, S1 and S2, a coarser mesh of k-points may change the gradient by up to a quarter, or by 0.04 × 10²¹ V/m² where it is small.", "The remaining notes are on the crystal's structure and ground state.", "Learned potentials relaxed some other structures of this formula and put them higher, and DFT didn't calculate them, so one may still be lower."]}, "run_times": {"this_property": ["r²SCAN single point with electric field gradients, 2 runs (26 atoms): 13 s (256 k-points) and 13 s (144 k-points) on 16 vCPUs (AMD EPYC).", "r²SCAN single point (26 atoms, 256 k-points): 21 s on 16 vCPUs (AMD EPYC).", "Together these used 13 vCPU-minutes."]}}